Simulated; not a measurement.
{"formula": "Na2CeCrF8", "space_group": "P-1", "property": "lattice thermal conductivity", "of": {"temperature_K": 300}, "method": {"name": "harmonic phonons by finite displacements in r²SCAN+U", "program": "Our DFT code for the forces and phonopy 4.13 for the interpolation, with our own scripts for the force constants and sums", "known_error": "In our tests of r²SCAN, 11 of 136 crystals with a measured structure had an imaginary mode, and in 7 crystals whose lowest mode was at 20i to 73i cm⁻¹, VASP's lay within 9 cm⁻¹ of it."}, "notes": ["Wavevectors q are in the reciprocal axes of the conventional cell.", "The remaining notes are on the crystal's structure and ground state.", "In our tests on five chlorides and bromides, the gap in r²SCAN with a U was up to 1.5 eV too narrow. We have tested no fluoride, whose gap may be several eV too narrow.", "r²SCAN+U can choose the wrong magnetic order, or give one to a crystal that really has none."], "caution": "The crystal's structure or ground state is in some doubt; see the notes after the results.", "structure": {"cell": {"a": 4.501, "b": 6.142, "c": 6.911, "alpha": 75.64, "beta": 64.14, "gamma": 76.68}, "sites": [["Na", "2i", 0.3793, 0.4476, 0.2995], ["Ce", "1a", 0, 0, 0], ["Cr", "1b", 0, 0, 0.5], ["F", "2i", 0.2267, 0.126, 0.6131], ["F", "2i", 0.3327, 0.0369, 0.2017], ["F", "2i", 0.1855, 0.692, 0.5629], ["F", "2i", 0.2101, 0.6383, 0.0229]], "relaxed_in": "r²SCAN+U (U = 1 eV on Ce and 1 eV on Cr)", "starting_structure": "a calculated one from the Alexandria database"}, "values": {"conductivity_W_per_m_K": null}, "ground_state": {"method": "r²SCAN+U", "program": "our DFT code", "energy_above_hull_meV_per_atom": 110, "magnetic_order": "ferromagnetic", "kind_of_order_is_decided_in_this_method": false}, "notes_on_the_results": {"notes": ["No conductivity was calculated, since the Boltzmann equation needs every phonon to be real.", "There are imaginary modes at 1 of the 8 wavevectors that were calculated. The lowest calculated mode is 18i cm⁻¹ at q = (1/2, 1/2, 1/2). It has 49% of its kinetic energy on Ce, 32% on F and 20% on Na. So the crystal would probably distort at 0 K, unless zero-point motion prevents it. Heat can make such a structure stable, which harmonic phonons can't show.", "The remaining notes are on the crystal's structure and ground state.", "The crystal's relaxation moved far from the starting structure.", "The magnetic order is undecided, since the lowest states are too close to rank with confidence.", "The gap depends on the order: in r²SCAN+U and on the same k-points, another state, with opposed spins and no net moment, has a gap that is 0.06 eV wider."]}, "run_times": {"this_property": ["Our DFT code, r²SCAN+U single point, 180 runs (spin-polarised): from 40 s (12 atoms, 192 k-points) to 9.7 min (24 atoms, 96 k-points) on 16 vCPUs, summing to 11 h.", "Our DFT code, PBEsol+U single point, 4 runs (12 atoms, spin-polarised): from 8 s (40 k-points, light settings) to 30 s (60 k-points) on 4 vCPUs (AMD EPYC), summing to 58 s.", "Our DFT code, PBEsol+U single point (12 atoms, 270 k-points, spin-polarised): 33 s on 16 vCPUs (Intel Xeon).", "Our DFT code, PBEsol+U search for the lowest filling of the orbitals, 2 runs (12 atoms, 18 k-points, spin-polarised, light settings): 4 to 21 s each on 4 vCPUs (AMD EPYC).", "Our DFT code, PBEsol+U relaxation (12 atoms, 60 k-points, spin-polarised, 8 steps): 27 s on 16 vCPUs (AMD EPYC).", "Our DFT code, PBEsol+U single point with band energies, 2 runs (12 atoms, 270 k-points, spin-polarised): 40 s (bands at 36 k-points) and 50 s (bands at 199 k-points) on 16 vCPUs (Intel Xeon).", "Our DFT code, PBEsol+U DFPT permittivity and Born charges with their ground state (12 atoms, 96 k-points, 192-point k-mesh for the field's response in a reduced basis, 480-point k-mesh for the sum of the electric susceptibility, spin-polarised): 2.1 min on 16 vCPUs (AMD EPYC).", "phonopy, phonon spectrum and thermal properties from given force constants (12 atoms): 6 s on 4 vCPUs (AMD EPYC).", "phonopy, phonon density of states from given force constants (12 atoms): 3 s on 4 vCPUs (AMD EPYC).", "Together these used 184 vCPU-hours."]}}